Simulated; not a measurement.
{"step": "CHCHCHCHCHCHCHC* → CHCHCHCH* + CHCHCHC*", "face": "θ-CuAl₂(001)", "about": "Part of a network of reactions for the thermal atomic layer deposition of CuAl2 on itself. The slab was cut from the crystal at rev-vdW-DF2's lattice (a = 6.044, c = 4.870 Å), and is 7.1 Å thick, with its lowest 55% of atoms held and Al outermost. In rev-vdW-DF2 it had the lowest surface energy of 29 endings of 9 low-index faces that aren't polar, each in its smallest cell, at chemical potentials midway between those of the film's equilibria with its two neighbouring solids. In rev-vdW-DF2's tests of this slab with Cl, CO and an adatom, a finer k-mesh than the energies' moved an energy of adsorption by up to 0.07 eV (5.8%), a wider cell (where the site was the same) by 0.02 eV (1.8%), and more held layers by 0.10 eV (8.0%), where the percentages are of those energies' mean size. The film is taken to be this form of the crystal, though it may grow in another, or be amorphous.", "method": "Plane-wave PAW DFT in our DFT code. rev-vdW-DF2 made the structures and vibrations, from starts that learned potentials proposed, and r²SCAN+rVV10, optB88-vdW and RPBE are single points on those structures. optB88-vdW is close kin to rev-vdW-DF2, so their agreement shows little, and RPBE has no dispersion, so it binds large fragments too weakly. A star marks what is adsorbed. Each fragment is alone in its cell on a clean face, where a film that grows is crowded and rough. Energies are electronic, with no zero-point energy unless they say so. The slab is Al64Cu24, with its lowest 48 atoms held, in a cell of 1.46 nm² by 25 Å, with a dipole correction. Its k-mesh is 3×3 for structures and 3×3 for energies, which are extrapolated from a Gaussian smearing of 0.2 eV. Each energy had a search for lower electronic states. rev-vdW-DF2's also tested for a magnet, and the other methods have spin only where it found one. Wavenumbers are with the slab held still, so by the reduced mass the stretch of a bond to one of its atoms is too low, by up to about half where that atom is much the lighter. Reactants and products are each at their lowest found, and apart, from runs that aren't among those timed here. Atoms count as bonded within 1.22 times the sum of their covalent radii plus 0.1 Å, and hollows of different stacking aren't told apart.", "search": "The learned potential PET-MAD began 18 scans and 40 guesses with the bonds half made, and refined the lowest, which it also tried at 24 other places. Another learned potential climbed from 32 copies of the lowest tops. DFT tried 2 of the lowest paths, and a lower one may exist. Moves between sites and conformers are taken to be faster than the step. One calculator jumped between all these structures, which is the likely cause of any warning on its trajectory's energy.", "known_errors": ["Against 15 barriers of small molecules on Ru, Rh, Ir and NiAl, derived from measurements (three are those of functionals that match molecular beams, one of them RPBE), the mean absolute error was 0.41 eV (46% of the mean size) in rev-vdW-DF2, 0.50 (55%) in r²SCAN+rVV10, 0.35 (39%) in optB88-vdW and 0.16 (18%) in RPBE. On average rev-vdW-DF2 put the 7 from the gas 0.56 eV (77%) too low, the 5 splittings on the surface 0.29 eV (31%) too low and the 3 recombinations 0.28 eV (22%) too high. In rev-vdW-DF2, 29 differences between them of over 0.2 eV (0.87 on average) were 58% off, and 86% had the right sign. So rev-vdW-DF2 missed our pass mark (0.2 eV and 25%, with differences under 50% off and 85% right in sign). RPBE met it. Trends between faces are barely tested. No measured case had a halogen, a precursor or a large ligand, or was on Mo or a silicide.", "A random 162 steps were searched again on PET-MAD alone, about three times as hard and from another seed. In rev-vdW-DF2 its top was over 0.1 eV lower (about 14% of a typical barrier) in 24, and that much higher in 11. Only 10 of the lower ones were converged saddles that lead to the products, and those were at most 0.5 eV lower.", "As a test of the program alone, VASP made r²SCAN+rVV10 single points on the same structures for 1099 steps of smaller fragments without spin. Its barriers differed from our DFT code's by a mean 0.004 eV (0.6% of their mean size), and by at most 0.03."], "outcome": "The top is a saddle that was converged on DFT's forces, with a negative curvature along its mode. DFT relaxations from its two sides gave the structures before and after it. Those could stop at 0.05 eV/Å, so either may be a shelf and no true minimum.", "top_above_the_reactants_eV": {"r²SCAN+rVV10": 1.53, "optB88-vdW": 1.43}, "reaction_energy_eV": {"rev-vdW-DF2": 0.54, "r²SCAN+rVV10": 0.35, "optB88-vdW": 0.56, "RPBE": 0.57, "range": "0.22 eV, 44% of their mean size (0.21 eV without RPBE)", "signs": "agree"}, "rates": {"about": "By transition-state theory, at kT/h over the highest in free energy of the top and the two sides, with no tunnelling, diffusion or count of equivalent paths. Where two fragments meet, a constant is per site, and is to be multiplied by both coverages. The adsorbate's atoms vibrate harmonically on a rigid slab, with imaginary modes and those under 50 cm⁻¹ raised to that, which understates the entropy of what is loosely bound.", "°C": [200, 300, 400], "forward": {"rev-vdW-DF2_zero_point_change_to_the_top_eV": -0.1, "rev-vdW-DF2_prefactor_over_the_top_at_300_°C_per_s": "1.5e+13", "log10_rate_constant_per_s": {"rev-vdW-DF2": [-1.8, 0.9, 2.8], "r²SCAN+rVV10": [-2.1, 0.6, 2.6], "optB88-vdW": [-1.1, 3.3], "RPBE": [-1.8, 0.9, 2.8], "range_without_RPBE": [1.0, 0.9, 0.7]}}, "backward": {"rev-vdW-DF2_zero_point_change_to_the_top_eV": -0.02, "rev-vdW-DF2_prefactor_over_the_top_at_300_°C_per_s": "1.2e+13", "log10_rate_constant_per_s": {"rev-vdW-DF2": [3.0, 4.8, 6.1], "r²SCAN+rVV10": [0.7, 2.9, 4.4], "optB88-vdW": [4.0, 5.6, 6.8], "RPBE": [3.3, 5.0, 6.3], "range": [3.3, 2.7, 2.4], "range_without_RPBE": [3.3, 2.7, 2.4]}}}, "in_rev-vdW-DF2": {"apart": {"CHCHCHCHCHCHCHC*": "C to 3 Al; C to 1 Al (×2); C to 2 Al", "CHCHCHCH*": "C to 2 Al (×2); C to 1 Al", "CHCHCHC*": "C to 2 Al and 1 Cu; C to 1 Al (×2); C to 2 Al"}, "along_the_path": {"before": {"parting_C6–C8_Å": 1.48, "bonded": "C to 3 Al; C to 1 Al (×2); C to 2 Al"}, "top": {"eV_against_the_top_on_the_structures_mesh": 0.0, "parting_C6–C8_Å": 2.27, "bonded": "C to 3 Al; C to 1 Al (×3); C to 2 Al"}, "after": {"eV_against_the_top_on_the_structures_mesh": -0.36, "parting_C6–C8_Å": 3.14, "bonded": "C to 3 Al; C to 1 Al (×2); C to 2 Al (×2)"}}, "at_the_top": {"bonds_to_the_slab_Å": {"C1–Al(s)": [2.01, 2.02, 2.04], "C6–Al(s)": [1.97], "C8–Al(s)": [2.06], "C12–Al(s)": [2.18], "C14–Al(s)": [1.94, 2.07]}, "own_bonds_Å": {"C1–C2": 1.44, "C2–C4": 1.39, "C4–C6": 1.42, "C8–C10": 1.41, "C10–C12": 1.43, "C12–C14": 1.52}, "bader_charge_e": -4.93, "bader_charges_e": {"C1": -1.86, "C2": -0.03, "C4": -0.03, "C6": -0.66, "C8": -0.69, "C10": -0.04, "C12": -0.44, "C14": -1.29}, "work_function_eV": {"clean": 4.06, "with_it": 3.96}, "largest_move_of_a_slab_atom_Å": 0.64, "wavenumbers_cm-1": "366i 107 156 165 203 235 296 332 355 376 405 428 455 478 499 553 633 683 703 742 753 800 814 890 926 940 979 1027 1059 1081 1132 1169 1205 1253 1282 1367 1401 1434 2843 2947 2967 2973 2975 3014 3067", "structure_Å": "C1 0.00 0.00 1.27; C2 -0.29 0.35 2.63; H3 0.25 -0.20 3.42; C4 -1.14 1.36 3.09; H5 -1.13 1.51 4.18; C6 -1.94 2.21 2.30; H7 -2.22 3.13 2.84; C8 -4.14 1.63 2.23; H9 -4.03 2.41 2.99; C10 -4.28 0.30 2.66; H11 -3.60 -0.14 3.41; C12 -5.30 -0.52 2.08; H13 -5.53 -1.45 2.62; C14 -6.43 0.26 1.43; H15 -6.97 0.87 2.19; Al(s) -1.51 -0.62 0.09; Al(s) 0.55 1.48 0.00; Al(s) 1.34 -1.24 0.38; Al(s) -2.35 2.42 0.39; Al(s) -5.28 1.72 0.52; Al(s) -4.44 -1.43 0.30; Al(s) -7.59 -0.54 0.10"}}, "run_times": ["a search for a fragment's poses with the learned potential PET-MAD (103 atoms): 946 s on 16 vCPUs (AMD EPYC).", "a search for a step's saddles with the learned potential PET-MAD (103 atoms): 1,206 s on 16 vCPUs (AMD EPYC).", "rev-vdW-DF2 search for a saddle and its ends in our DFT code, with the learned potential PET-MAD choosing the steps, 2 runs (103 atoms): 1,367 to 2,477 s each on 16 vCPUs (AMD EPYC, Intel Xeon).", "rev-vdW-DF2 relaxation of a slab in our DFT code (88 atoms): 45 s on 16 vCPUs (AMD EPYC).", "rev-vdW-DF2 single point on a slab in our DFT code, with a search for lower electronic states, 3 runs (88 to 103 atoms): 29 to 350 s each on 16 vCPUs (AMD EPYC).", "r²SCAN+rVV10 single point on a slab in our DFT code, with a search for lower electronic states, 2 runs (88 to 103 atoms): 112 to 172 s each on 16 vCPUs (AMD EPYC).", "optB88-vdW single point on a slab in our DFT code, with a search for lower electronic states, 2 runs (88 to 103 atoms): 32 to 74 s each on 16 vCPUs (AMD EPYC, Intel Xeon).", "RPBE single point on a slab in our DFT code, with a search for lower electronic states, 2 runs (88 to 103 atoms): 34 to 61 s each on 16 vCPUs (AMD EPYC, Intel Xeon).", "searches for saddles and their ends with a learned potential, and not DFT (103 atoms): 27 s on one shared H100.", "rev-vdW-DF2 force constants of an adsorbate by finite differences in our DFT code, 3 runs (103 atoms): 700 to 2,656 s each on 16 vCPUs (AMD EPYC, Intel Xeon)."]}